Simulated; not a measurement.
{"formula": "Li2NbF6", "space_group": "P-31m", "property": "dielectric response", "method": {"name": "r²SCAN finite displacements for the vibrations and the Born charges, by forces and Berry phases, and HSE06 perturbation theory for the electronic permittivity, at 0 K, in its magnetic order and averaged over that order's domains", "program": "dft", "known_error": "In our tests of this method on magnetic insulators in which HSE06 gave a value, most of them with a U, the electronic permittivity was typically 5% from the measured one (12 crystals, whose mean errors reached 10%), and the static one typically 7% (15, many measured at room temperature, whose mean errors reached 21%), but no tested crystal had a moment on a 4d or 5d metal."}, "notes": ["Perturbation theory here doesn't take r²SCAN with spin, so the electronic permittivity is HSE06's, on the same structure.", "The indices and the reflectance, at normal incidence, hold well below the gap and above the vibrations, and the polarisability is by Clausius and Mossotti's relation. A single permittivity is a mean over directions, and the single index and the reflectance follow from the mean electronic permittivity. The principal indices are listed lowest first, and the birefringence is their spread.", "Tensors have x along a and y in the plane of a and b, and a Born tensor is that of the atom at its site's listed position, with a row for each direction of the field.", "The listed frequencies are harmonic, at Γ and transverse, with each degenerate set given once. Stability away from Γ wasn't calculated.", "The remaining notes are on the crystal's structure and ground state.", "r²SCAN can choose the wrong magnetic order, or give one to a crystal that really has none."], "caution": "Some of these results are doubtful; see the notes after them.", "values": {"static_permittivity": 7.86, "electronic_permittivity": 2.29, "ionic_permittivity": 5.57, "refractive_index": 1.51, "principal_refractive_indices": [1.51, 1.51, 1.52], "birefringence": 0.01, "reflectance_below_the_gap": 0.042, "electronic_polarisability_Å3_per_formula_unit": 6.95, "static_permittivity_tensor": [[7.43, 0, 0], [0, 7.43, 0], [0, 0, 8.73]], "electronic_permittivity_tensor": [[2.28, 0, 0], [0, 2.28, 0], [0, 0, 2.31]], "born_charges_e": [{"site": "Li", "mean": 1.22, "tensor": [[1.18, 0, 0], [0, 1.18, 0], [0, 0, 1.29]]}, {"site": "Nb", "mean": 4.42, "tensor": [[4.37, 0, 0], [0, 4.37, 0], [0, 0, 4.51]]}, {"site": "F", "mean": -1.14, "tensor": [[-1.54, 0, 0.65], [0, -0.7, 0], [0.62, 0, -1.18]]}], "infrared_active_frequencies_cm-1": [193, 201, 259, 324, 340, 469, 518], "permittivity_that_each_adds": [0.84, 0.77, 0.0, 1.9, 1.21, 0.69, 0.16], "other_optical_frequencies_cm-1": [166, 199, 216, 282, 285, 297, 340, 441, 595], "highest_polar_longitudinal_frequency_cm-1": 661}, "structure": {"cell": {"a": 4.914, "c": 4.628}, "sites": [["Li", "2c", "1/3", "2/3", 0], ["Nb", "1b", 0, 0, 0.5], ["F", "6k", 0.3251, 0, 0.2429]], "relaxed_in": "r²SCAN", "starting_structure": "a measured one from the Crystallography Open Database"}, "ground_state": {"method": "r²SCAN", "program": "dft", "energy_above_hull_meV_per_atom": 2, "magnetic_order": "antiferromagnetic", "kind_of_order_is_decided_in_this_method": false}, "notes_on_the_results": {"notes": ["Of the 5.57 that the ions add to the mean permittivity, 1.90 comes from the vibration at 324 cm⁻¹ (kinetic energy 88% Li and 12% F), 1.21 from that at 340 cm⁻¹ (80% Li and 20% F) and 0.84 from that at 193 cm⁻¹ (80% F and 20% Nb). The polar vibrations' mean frequency, weighted by what each adds and taken over inverse squares, is 275 cm⁻¹.", "The lowest optical vibration's kinetic energy is 99% F, and the highest one's 100% F.", "Where the gap without exact exchange is narrow or closed, as it is here, HSE06's electronic permittivity can be far off.", "Whether it has a gap depends on its magnetic state, since it is a metal in at least one other that was tried.", "The structure's symmetry forbids piezoelectricity.", "For comparison, the crystal was relaxed again and calculated wholly in PBEsol, with a U of 3.5 eV on Nb. Its volume there is 1.4% larger. Its gap on the k-mesh is then 2.12 eV. That gives a mean electronic permittivity of 2.43 and a static one of 8.40, with the lowest vibration at 159 cm⁻¹. That relaxation, and any run in PBEsol with phonons or Berry phases, count in this record's times, but not in its values.", "The remaining notes are on the crystal's structure and ground state.", "The magnetic order is undecided, since the lowest states are too close to rank with confidence.", "In its magnetic order, a distortion strains the crystal by up to 1.5% and shifts atoms by up to 0.02 Å, which is averaged out in the structure that is given.", "Without a U, the gap in r²SCAN of a compound with moments on an open d shell can be several times too narrow."]}, "run_times": {"this_property": ["r²SCAN finite-difference Γ-point phonons with their ground state (36 atoms, 120 k-points, spin-polarised): 29 min on 16 vCPUs (AMD EPYC).", "r²SCAN single point with Berry-phase polarisation, 31 runs (36 atoms, 6×6×6 k-mesh, spin-polarised): 32 s to 2.9 min each on 16 vCPUs (AMD EPYC), summing to 69 min.", "HSE06 single point (36 atoms, 36 k-points, spin-polarised): 98 s on 16 vCPUs (AMD EPYC).", "HSE06 DFPT permittivity and Born charges with their ground state (36 atoms, 36 k-points, further k-points of its own for the field's response, spin-polarised): 14 min on 32 vCPUs (AMD EPYC).", "PBEsol+U single point, 3 runs (36 atoms, spin-polarised): from 9 s (32 k-points) to 12 s (120 k-points) on 16 vCPUs (AMD EPYC), summing to 32 s.", "PBEsol+U search for the lowest filling of the orbitals (36 atoms, 9 k-points, spin-polarised, light settings): 53 s on 4 vCPUs (AMD EPYC).", "PBEsol+U relaxation (36 atoms, 32 k-points, spin-polarised, 9 steps): 24 s on 16 vCPUs (AMD EPYC).", "PBEsol+U single point with band energies, 2 runs (36 atoms, 120 k-points, spin-polarised): 22 s (bands at 16 k-points) and 28 s (bands at 47 k-points) on 16 vCPUs (AMD EPYC).", "PBEsol+U DFPT Γ-point phonons, permittivity and Born charges with their ground state (36 atoms, 45 k-points, further k-points of its own for the field's response, spin-polarised): 4.8 min on 16 vCPUs (AMD EPYC).", "Together these used 36 vCPU-hours."]}}